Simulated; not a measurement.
{"formula": "K2Cu2ThS4", "space_group": "C2/m", "property": "band gap under pressure", "method": {"name": "r²SCAN, from cells of slightly less and more volume with the shape and atoms relaxed, at 0 K", "program": "dft", "known_error": "In our tests of r²SCAN on nine mostly stiff crystals without moments, the gap's dE/d ln V was on average 1.0 eV from the measured one and its dE/dP 7 meV per GPa, though a soft crystal's error per GPa can be many times that."}, "notes": ["The slopes leave out spin–orbit coupling, which can change them.", "The remaining notes are on the crystal's structure and ground state.", "r²SCAN puts Cu's and Ag's filled d levels too high, so such a compound's gap is typically 0.6 to 1.1 eV too narrow, and can close."], "structure": {"cell": {"a": 14.533, "b": 4.013, "c": 7.617, "beta": 110.18}, "sites": [["K", "4i", 0.1378, 0, 0.566], ["Cu", "4i", 0.3185, 0, 0.012], ["Th", "2a", 0, 0, 0], ["S", "4i", 0.2028, 0, 0.1728], ["S", "4i", 0.4767, 0, 0.2376]], "relaxed_in": "r²SCAN", "starting_structure": "a measured one from the Crystallography Open Database"}, "values": {"gap_slope_with_pressure_meV_per_GPa": -41.8, "gap_slope_with_log_volume_eV": 1.7, "least_direct_gap_slope_with_log_volume_eV": 1.7, "hydrostatic_bulk_modulus_GPa": 40.7}, "ground_state": {"method": "r²SCAN", "program": "dft", "energy_above_hull_meV_per_atom": 1, "band_gap_eV": 1.3, "band_gap_with_spin_orbit_eV": 1.28, "magnetic_order": "none"}, "notes_on_the_results": {"notes": ["With 2% less and more volume (steps of 0.02 in ln V), and the shape and atoms relaxed, the pressure changes by +0.86 and −0.77 GPa, which is a bulk modulus of 40.7 GPa. Each 1% of volume changes a by 0.26%, b by 0.27% and c by 0.49%, and the angles too.", "The r²SCAN gap changes by −34 meV when squeezed and by +34 meV when stretched, so dE/d ln V is 1.70 eV and dE/dP is −41.8 meV per GPa.", "The gap stays direct, so the least direct gap has nearly the same slope."]}, "run_times": {"this_property": ["r²SCAN relaxation in a fixed cell, 9 runs (9 atoms, 200 k-points): from 9 s (2 steps) to 16 s (5 steps) on 16 vCPUs (AMD EPYC), summing to 1.9 min.", "r²SCAN single point with band energies, 3 runs (9 atoms, 48 k-points, bands at 34 k-points): 16 s each on 4 vCPUs (AMD EPYC), summing to 48 s.", "Together these used 34 vCPU-minutes."]}}